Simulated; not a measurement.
{"formula": "Rb2SrCeBr8", "space_group": "P2/m", "property": "refractive index and optical absorption", "method": {"name": "r²SCAN+rVV10 by independent particles, moved to HSE06's gap, without excitons, local fields, phonons or spin–orbit coupling", "program": "dft", "known_error": "In our tests on 54 crystals with direct gaps over 1.2 eV, it missed the refractive index measured below the gap by 3% on average, while Abbe numbers were about a quarter too high, and absorption near the edge was often only half the measured."}, "notes": ["The onsets share the error of HSE06's gap. In our three tests on gaps that end in an empty f level, HSE06 without spin–orbit coupling lay 0 to 1.1 eV above the measured optical gap.", "Coordinates of k are in the reciprocal axes of the conventional cell.", "The remaining notes are on the crystal's structure and ground state.", "r²SCAN leaves the 4f electron of trivalent Ce at the Fermi level, which can make an insulator a metal. A partly filled 4f shell has several states in r²SCAN, and a calculation can end in one that is up to 0.1 eV per atom above the lowest."], "caution": "Some of these results are doubtful; see the notes after them.", "structure": {"cell": {"a": 6.369, "b": 9.105, "c": 8.237, "beta": 88.43}, "sites": [["Rb", "2i", 0, 0.2492, 0], ["Sr", "1g", 0.5, 0, 0.5], ["Ce", "1h", 0.5, 0.5, 0.5], ["Br", "2m", 0.2583, 0, 0.2027], ["Br", "2n", 0.2932, 0.5, 0.2094], ["Br", "4o", 0.2427, 0.2741, 0.6233]], "relaxed_in": "r²SCAN+rVV10", "starting_structure": "a calculated one from the Alexandria database"}, "values": {"refractive_index_at_long_wavelengths": 1.79, "electronic_permittivity": 3.21, "refractive_index_at_589_nm": 2.02, "refractive_index_at_589_nm_by_polarisation": {"along c": 1.94, "along a": 2.0, "along b": 2.13}, "birefringence_at_long_wavelengths": 0.043, "birefringence_at_589_nm": 0.187, "abbe_number": null, "onset_of_direct_absorption_at_1_per_μm_eV": 2.04, "onset_above_band_gap_eV": 0.15, "onset_of_direct_absorption_at_10_per_μm_eV": 2.28, "direct_absorption_at_589_nm_per_μm": 2.5, "efficiency_of_an_ideal_solar_cell_0.5_μm_thick_by_direct_absorption_percent": 19.6}, "ground_state": {"method": "r²SCAN+rVV10", "program": "dft", "energy_above_hull_meV_per_atom": 104, "magnetic_order": "none"}, "notes_on_the_results": {"notes": ["Every transition is moved up by 1.11 eV, which makes the least direct gap 1.89 eV, as in HSE06. That is also its band gap.", "The transition across r²SCAN+rVV10's least direct gap, at the zone-boundary point k = (0.5, 0, 0), is forbidden or nearly so: its Kane energy 2|p|²/m is under 0.01 eV. No transition at that point up to 3.0 eV higher has a mean Kane energy of 1 eV.", "The polarisations' onsets lie close together: their spread, from where one reaches 1 per μm to where all do, is 0.06 eV.", "Up to 9 eV, the mean ε₂, smoothed by 0.1 eV, has peaks of 1.3 at 3.0 eV, 3.1 at 4.8 eV and 2.8 at 6.9 eV.", "Light of 589 nm lies above the direct gap, so the index there is the real part of a complex one, which we haven't tested and which can change fast with the wavelength. The mean index rises by 0.0277 from 656 to 486 nm, for an Abbe number of 36.8, which doesn't count, since the crystal absorbs at or near those wavelengths.", "Sunlight (AM1.5G) offers 17.2 mA/cm² above the band gap of 1.89 eV, of which a film 500 nm thick on a mirror, with no reflection at its front, absorbs 13.4. With only the radiative loss of a perfect absorber with that gap, a film's efficiency would be 19.6%. That is as uncertain as the absorption near the edge.", "The shift exceeds the gap that it corrects, so the strength of the absorption near the edge is uncertain. r²SCAN+rVV10 misplaces the f levels of Ce, so the transitions from or to them are unreliable.", "Spin–orbit coupling, which is left out, narrows the least direct gap by 0.18 eV, and may move the onsets by as much. The absorption at 589 nm could then be much stronger.", "The remaining notes are on the crystal's structure and ground state.", "Started from a learned potential's guess instead, DFT relaxes the crystal into another form, with space group P2/m and 38.41 Å³ per atom, which is 3 meV per atom lower.", "At its size, the gap in r²SCAN+rVV10 is typically 20 to 40% too narrow, by our tests, and can be under half the real one.", "Its Ce comes out tetravalent, with no moment, which is doubtful in a compound without N, O, F or Cl: in our tests Ce was trivalent in all 30 such compounds that had a gap and a measured structure, though most of their formulas ask for that. So the real crystal, if it exists, may have moments on Ce, and then a narrower gap or none, whatever the method's usual error."]}, "run_times": {"this_property": ["HSE06 single point with band energies (12 atoms, 45 k-points, bands at 9 k-points): 2.9 min on 32 vCPUs (Intel Xeon).", "r²SCAN+rVV10 single point with independent-particle optics (12 atoms, 72 k-points, 36-point k-mesh for the optics, 145 bands, k·p interpolation between the k-points): 2.7 min on 16 vCPUs (Intel Xeon).", "r²SCAN+rVV10 single point with independent-particle optics (12 atoms, 72 k-points, 1 k-point for the optics, 39 empty bands): 48 s on 16 vCPUs (Intel Xeon).", "Together these used 2.5 vCPU-hours."]}}